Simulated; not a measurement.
{"formula": "ScPdAu4", "space_group": "C2/m", "property": "electric field gradients and quadrupole couplings", "method": {"name": "r²SCAN", "program": "our DFT code", "known_error": "These runs use's own PAW data, which differ from the ground state's."}, "notes": ["The gradients are for atoms at rest. Vzz is the tensor's principal value of largest size. A coupling is the size of eQVzz/h, for the isotope's tabulated quadrupole moment Q (Stone, IAEA, INDC(NDS)-0833, 2021). A site's number counts its element's sites in the structure's order.", "Spin–orbit coupling is left out, which can move the gradients at and beside Au. In our tests it moved some heavy elements' by next to nothing, and Bi's in Bi₂Se₃ by over half."], "caution": "Some of these results are doubtful; see the notes after them.", "values": {"sites": {"Sc": {"Vzz_1e21_V_per_m2": 1.3, "asymmetry": 0.37, "isotope": "45Sc", "quadrupole_coupling_size_MHz": 6.93, "highest_NQR_line_MHz": 1.46}, "Pd": {"Vzz_1e21_V_per_m2": 14.0, "asymmetry": 0.03, "isotope": "105Pd", "quadrupole_coupling_size_MHz": 223, "highest_NQR_line_MHz": 67.0}, "Au1": {"Vzz_1e21_V_per_m2": -10.8, "asymmetry": 0.3, "Vzz_axis": "at 31° to its shortest bond (to Au)", "isotope": "197Au", "quadrupole_coupling_size_MHz": 142, "highest_NQR_line_MHz": 72.2}, "Au2": {"Vzz_1e21_V_per_m2": 9.39, "asymmetry": 0.33, "Vzz_axis": "at 63° to its shortest bond (to Au)", "isotope": "197Au", "quadrupole_coupling_size_MHz": 124, "highest_NQR_line_MHz": 63.2}}}, "structure": {"cell": {"a": 5.08, "b": 8.713, "c": 5.057, "beta": 112.38}, "sites": [["Sc", "2a", 0, 0, 0], ["Pd", "2d", 0, 0.5, 0.5], ["Au", "4g", 0, 0.3351, 0], ["Au", "4h", 0, 0.1652, 0.5]], "relaxed_in": "r²SCAN", "starting_structure": "a calculated one from the Alexandria database"}, "ground_state": {"method": "r²SCAN", "program": "our DFT code", "energy_above_hull_meV_per_atom": 44, "magnetic_order": "none"}, "notes_on_the_results": {"notes": ["By Löwdin's projections in our DFT code, Au1's d orbitals hold 9.69 electrons, and dxy + dx²−y² − (dxz + dyz)/2 − dz² is −0.02, with z along the axis of Vzz; Au2's d orbitals hold 9.70 electrons, and dxy + dx²−y² − (dxz + dyz)/2 − dz² is +0.03, with z along the axis of Vzz. These counts move charge from anions to cations, so they compare only between sites with like neighbours, and to about 0.03 electron. A positive imbalance makes Vzz more positive, but uneven p orbitals, which aren't counted, often outweigh it.", "The gradient at Pd is what is left of large parts that cancel. In our repeats of gradients over 0.3 × 10²¹ V/m² that passed our other checks, our DFT code's and VASP's sizes differed by over a quarter at 3 of 36 sites of Pd.", "The gradient at Au1 and Au2 is less sure than the known error says. Those of linear gold(I) were 11 to 38% too small, and those of square-planar gold(III) up to 1.9 mm/s off, most of all where the measured one is near zero.", "At Sc and Pd, a coarser mesh of k-points may change the gradient by up to a quarter, or by 0.04 × 10²¹ V/m² where it is small."]}, "run_times": {"this_property": ["Our DFT code, r²SCAN single point with electric field gradients (6 atoms, 16×16×16 k-mesh): 56 s on 16 vCPUs (Intel Xeon).", "Our DFT code, r²SCAN single point with electric field gradients on a coarser k-mesh as a check (6 atoms, 2,028 k-points): 49 s on 4 vCPUs (Intel Xeon).", "Our DFT code, r²SCAN single point (6 atoms, 864 k-points): 42 s on 4 vCPUs (AMD EPYC).", "Together these used 21 vCPU-minutes."]}}